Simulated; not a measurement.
{"material": "5 layers of WS₂, stacked as AbA CaC AcA CaC AcA", "series": ["5 layers of WS₂: the stacking changes"], "method": "Plane-wave PAW DFT in VASP, with static nuclei and a dipole correction, for a free-standing stack. It's relaxed in r²SCAN+rVV10 at 380 eV and 12×12 k-points, and again in each of rev-vdW-DF2, optB86b-vdW and LDA, on that method's own lattice. The lattice is the lone layer's. HSE06-D3(BJ) gives single points on the r²SCAN+rVV10 structures, at 350 eV and 6×6 k-points. Levels are generalised Kohn–Sham ones, on the mesh and the lines of symmetry, or for HSE06 on its mesh and at the main method's edges and valleys. Spin–orbit coupling is left out unless it's named, and starts with spin were tried in r²SCAN+rVV10. Each layer's type of structure is assumed, and it may never have been made in that form. The stacking is chosen, and keeps its threefold symmetry. It needn't be the lowest. The FFT grids are set by hand, so that compared runs share them, and VASP warns wherever one is under its accurate size.", "definitions": "A stacking's letters are its planes' sites from the bottom, with capitals for the anions and a space between layers. Two layers are parallel if the sites run the same way from the first plane of each to its second. The binding energy is against the layers alone on the same lattice, per area of one interface, and a spacing is between the facing planes of atoms. The potential's step is the electrostatic potential in the vacuum above less that below, and so is positive where the dipole points up. An electron's vacuum level is that much higher below than above. The polarisation is the dipole per area, which is ε₀ times the step. The moved electrons are those that cross the middle of a gap as the layers are put together.", "known_errors": ["Against measurements, r²SCAN+rVV10's mean absolute error, as a share of their mean, is 16% for the steps of BN's and four dichalcogenides' parallel stacks of 2 to 6 layers (chiefly Wang et al., arXiv:2108.07659, and Cao et al., arXiv:2407.20303; 14 values, mostly too low; 18% in changes between like cases, with 13 of 16 the right way; mark met); 0.3% for hexagonal layers' lattice constants, against their bulk crystals' (11 values, mostly too high; 2.2% in changes between like cases, with 53 of 53 the right way; mark met); 1.6% for the distances between layers' middles, against their bulk crystals' (13 values, mostly too high; 3.4% in changes between like cases, with 67 of 67 the right way; mark met). The marks are our own, and were set beforehand.", "r²SCAN+rVV10's steps are 10% off measured ones in bilayers and 20% in thicker stacks, for BN and dichalcogenides. It puts MoS₂'s above those of WS₂, MoSe₂ and WSe₂, where the one study of all four puts it lowest.", "The LDA has no long-range dispersion. Its binding energies in an early sample of bilayers differ from r²SCAN+rVV10's by 34% (144 cases, mostly below, and 50% at worst).", "Band edges and gaps weren't checked against measurements. These methods' gaps, HSE06's included, are usually under a free layer's quasiparticle gap."], "layers": [{"layer": "WS₂", "structure": "trigonal prismatic (H)", "r²SCAN+rVV10": {"own_lattice_constant_A": 3.173, "strain_percent": 0.0, "size_of_its_own_step_V": 0.0}}], "each_layer_against_the_one_below": ["parallel", "antiparallel", "antiparallel", "antiparallel"], "lattice_constant_A": {"r²SCAN+rVV10": 3.173, "rev-vdW-DF2": 3.17, "optB86b-vdW": 3.168, "LDA": 3.131}, "binding_energy_meV_per_A2": {"r²SCAN+rVV10": 22.63, "LDA": 12.52}, "spacings_from_the_bottom_A": {"r²SCAN+rVV10": [3.126, 3.124, 3.124, 3.133], "rev-vdW-DF2": [3.051, 3.055, 3.055, 3.056], "optB86b-vdW": [3.068, 3.076, 3.076, 3.077], "LDA": [2.943, 2.952, 2.952, 2.946]}, "potential's_step_mV": {"r²SCAN+rVV10": 54.6, "rev-vdW-DF2": 61.1, "optB86b-vdW": 57.4, "LDA": 79.1, "HSE06-D3(BJ)": 48.8}, "methods_agree_on_its_sign": "yes", "polarisation_pC_per_m": {"r²SCAN+rVV10": 0.483, "rev-vdW-DF2": 0.541, "optB86b-vdW": 0.508, "LDA": 0.7, "HSE06-D3(BJ)": 0.432}, "rise_of_the_mean_potential_at_the_atoms_from_each_layer_to_the_next_mV": {"r²SCAN+rVV10": [60.8, 0.1, -0.3, -7.0], "rev-vdW-DF2": [68.3, -0.1, -0.1, -8.1], "rev-vdW-DF2 with spin–orbit coupling": [67.8, -0.1, -0.1, -8.1], "optB86b-vdW": [63.6, -0.1, -0.1, -7.1], "LDA": [89.4, -0.3, 0.1, -11.9], "HSE06": [54.6, 0.0, -0.2, -6.2]}, "electrons_moved_up_across_each_gap_1e12_per_cm2": {"r²SCAN+rVV10": [-1.72, 0.03, 0.0, 0.07]}, "gap_eV": {"r²SCAN+rVV10": 1.232, "rev-vdW-DF2": 1.059, "rev-vdW-DF2 with spin–orbit coupling": 0.998, "optB86b-vdW": 1.094, "LDA": 0.935, "HSE06": 1.688}, "valence_and_conduction_edges_against_the_vacuum_above_eV": {"r²SCAN+rVV10": [-5.328, -4.096], "rev-vdW-DF2": [-5.366, -4.307], "rev-vdW-DF2 with spin–orbit coupling": [-5.361, -4.363], "optB86b-vdW": [-5.338, -4.244], "LDA": [-5.289, -4.355], "HSE06": [-5.532, -3.844]}, "their_places": {"r²SCAN+rVV10": ["Γ, with 9%, 29%, 35%, 22% and 5% on the layers from the bottom", "0.53 of the way from Γ to K, with 4%, 21%, 35%, 29% and 10% on the layers from the bottom"], "rev-vdW-DF2 with spin–orbit coupling": ["Γ, with 9%, 30%, 35%, 22% and 4% on the layers from the bottom", "0.53 of the way from Γ to K, with 9%, 32%, 21%, 32% and 6% on the layers from the bottom"], "HSE06": ["Γ, with 8%, 29%, 36%, 22% and 5% on the layers from the bottom", "0.53 of the way from Γ to K, with 5%, 21%, 35%, 29% and 10% on the layers from the bottom"]}, "r²SCAN+rVV10_structure": {"cell_A": [[2.7482, -1.5867, 0.0], [2.7482, 1.5867, 0.0], [0.0, 0.0, 43.0]], "fractional_positions": {"S": "0.0000 0.0000 0.1726; 0.0000 0.0000 0.2454; 0.6667 0.6667 0.3181; 0.6667 0.6667 0.3909; 0.0000 0.0000 0.4636; 0.0000 0.0000 0.5364; 0.6667 0.6667 0.6090; 0.6667 0.6667 0.6818; 0.0000 0.0000 0.7547; 0.0000 0.0000 0.8275", "W": "0.3333 0.3333 0.2090; 0.0000 0.0000 0.3545; 0.6667 0.6667 0.5000; 0.0000 0.0000 0.6454; 0.6667 0.6667 0.7911"}}, "run_times": ["r²SCAN+rVV10 relaxation in VASP, 3 runs (3 atoms): 62 to 98 s each on 8 vCPUs (AMD EPYC).", "r²SCAN+rVV10 relaxation in VASP (15 atoms): 959 s on 16 vCPUs (AMD EPYC).", "r²SCAN+rVV10 single point and bands in VASP (15 atoms): 287 s on 32 vCPUs (AMD EPYC).", "rev-vdW-DF2 relaxation in VASP, 3 runs (3 to 15 atoms): 80 to 422 s each on 8 vCPUs (AMD EPYC).", "rev-vdW-DF2 single point and bands in VASP (15 atoms): 295 s on 16 vCPUs (AMD EPYC).", "rev-vdW-DF2 single point and bands with spin–orbit coupling in VASP (15 atoms): 1,191 s on 32 vCPUs (AMD EPYC).", "optB86b-vdW relaxation in VASP, 3 runs (3 to 15 atoms): 68 to 769 s each on 8 vCPUs (AMD EPYC).", "optB86b-vdW single point and bands in VASP (15 atoms): 237 s on 16 vCPUs (AMD EPYC).", "LDA relaxation in VASP, 3 runs (3 to 15 atoms): 35 to 671 s each on 8 vCPUs (AMD EPYC).", "LDA single point and bands in VASP (15 atoms): 191 s on 16 vCPUs (Intel Xeon).", "r²SCAN+rVV10 single points with spin in VASP (15 atoms): 1,442 s on 16 vCPUs (AMD EPYC).", "r²SCAN+rVV10 single points of the layers, together and alone, in VASP (15 atoms): 446 s on 16 vCPUs (AMD EPYC).", "HSE06-D3(BJ) single point in VASP (15 atoms): 1,130 s on 32 vCPUs (AMD EPYC)."]}